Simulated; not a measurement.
{"material": "amorphous SiO₂/largely crystalline HfO₂ with an oxide layer of 50% P and 50% Tc", "family": "dipole layers between amorphous silica and largely crystalline hafnia", "design": {"dopant": "P", "codopant": "Tc", "share": 50}, "added_cations_1e14_per_cm2": {"P": 3.63, "Tc": 3.63}, "method": "Learned potentials made this structure. NEP89 quenched the two films, and PET-MAD relaxed them, and then, with every mass set to 25 u, melted the middle of the stack at 5000 K, held it at 3200 K for 4.5 ps, cooled it to 1400 K in 9 ps and then to 100 K, and relaxed it. r²SCAN at 500 eV (PAW, Γ point, dipole correction) then relaxed it for up to 12 steps, towards 0.12 eV/Å. Atoms tagged 0 stayed where the potentials put them, and those tagged 2 moved as one body. The undoped stacks' and crystalline oxides' values were calculated beforehand in the DFT code, with the same PAW files. A threshold shift is the vacuum step of a blank, which is the same stack with a layer of HfO₂, less this stack's. In trials with P alone, no chain of bonds joined the silica to the hafnia in 3 of 16 cells. The shift of such a cell is that of two separate faces with the oxide between them, and not of a bonded gate stack. In trials with Tc alone, no chain of bonds joined the silica to the hafnia in 8 of 11 cells. The shift of such a cell is that of two separate faces with the oxide between them, and not of a bonded gate stack.", "check_against_measurements": "This method missed its check: for six elements, differences between mean shifts were 0.32 V off, where 0.25 was allowed and predicting no change gives 0.44. That supports a large change's direction, and not its size. The other quantities are unchecked. No measured shift was compared for P. No measured shift was compared for Tc.", "limits": "There is no silicon channel, gate metal or fixed charge, and the layer was put at the interface by hand. The potentials have no explicit long-range electrostatics. PET-MAD's energies favour large dipoles more than r²SCAN's do, so it probably exaggerates differences between layers. The slab's free faces can set its gap. The melt's height is fixed by an assumed volume for each oxide, which the added thickness mostly repeats.", "note": "This is one small glass. Its step scatters from glass to glass by 0.6 to 1.2 V, depending on the layer, so only the mean of many is a prediction. A state's shares are as the DFT code divides it among the atoms, and another division would give other shares.", "zero_of_the_shifts": "The blank only adds HfO₂ to HfO₂, which should shift nothing, yet its vacuum step lies 0.26 ± 0.05 V from that of the stack with no layer, for an unknown cause. So the zero of these shifts is unsure by about that much, and those from the blank were mostly more negative than the measured ones.", "r2SCAN": {"vacuum_step_hafnia_less_silica_eV": -0.137, "slab_gap_eV": 0.759, "highest_filled_state_shares": {"Si": 0.0, "O": 0.94, "Hf": 0.06, "P": 0.0, "Tc": 0.0}, "lowest_empty_state_shares": {"Si": 0.0, "O": 0.47, "Hf": 0.03, "P": 0.01, "Tc": 0.49}, "threshold_shift_V": -1.023, "largest_force_left_eV_per_angstrom": 0.117, "dopants": {"P": {"effective_coordination_number": 3.91, "oxygen_bond_angstrom": 1.534, "share_of_its_oxygens_on_Si": 0.07, "share_of_its_oxygens_on_Hf": 0.67}, "Tc": {"effective_coordination_number": 4.03, "oxygen_bond_angstrom": 1.732, "share_of_its_oxygens_on_Si": 0.06, "share_of_its_oxygens_on_Hf": 0.47}}, "Si_O_Si_bridges": 47, "oxygens_on_one_Si": 2, "O_O_bonds": 0}, "structure_from_the_learned_potentials": {"cell_angstrom": [10.5, 10.5, 32.0], "elements": "Si Si O O Si O Si O Si Si O O O O O O Si O O Si O O Si O O O O O Si O O O O Si O O Si Si O O Si O Si Si O O Si Si O O O O O O Si O O O O O O O Si O O Si O Si Si O O Si O O O O O O Hf O Hf O O O Hf O O O O O O O Hf O O Hf O O O Hf O Hf Hf Hf Hf O Hf O Hf Hf O Hf O O O O O Hf O O Hf Hf O O Hf Hf O O O O O O O O O Hf Hf O O O Hf O Hf Hf O P O O O O O O Tc Tc P O O O O O O O O Tc O O O Tc O O P O O O O P", "tags": "01010000111000011101111001001111111001100001110001010110001110011110111022211112211121111122122211112122122121122121211221212111121112221121111211111111111111111111111111111111", "positions_angstrom": [[4.026, 0.804, 6.306], [8.065, 3.649, 12.139], [7.85, 9.579, 5.46], [7.731, 6.59, 10.13], [6.425, 9.243, 6.217], [7.815, 1.216, 8.673], [9.622, 6.257, 6.135], [5.628, 2.714, 8.953], [4.816, 7.826, 11.044], [2.769, 2.513, 10.754], [1.295, 5.444, 11.812], [0.784, 2.546, 5.615], [5.471, 4.987, 5.666], [0.204, 5.222, 5.434], [9.85, 6.064, 7.753], [5.388, 7.682, 9.519], [6.838, 1.983, 9.74], [1.866, 10.012, 9.803], [6.724, 6.075, 7.727], [6.396, 6.431, 9.239], [10.398, 4.38, 9.882], [3.634, 3.826, 10.412], [0.44, 4.12, 11.408], [9.876, 7.841, 5.788], [8.093, 5.905, 5.625], [4.513, 9.379, 11.398], [2.8, 4.302, 5.554], [1.184, 4.244, 7.627], [7.491, 6.698, 11.75], [6.101, 0.842, 10.62], [1.579, 6.269, 9.314], [2.243, 2.029, 9.316], [7.483, 2.548, 13.203], [4.728, 4.028, 9.237], [5.65, 5.155, 9.874], [3.598, 0.368, 7.839], [8.024, 10.09, 8.583], [1.917, 6.613, 10.877], [5.979, 7.26, 12.035], [4.524, 2.376, 6.15], [1.084, 0.961, 5.918], [5.212, 10.276, 5.833], [9.383, 9.387, 6.029], [8.67, 9.41, 11.564], [9.671, 3.722, 12.296], [3.657, 1.388, 11.473], [1.238, 4.073, 6.015], [2.177, 0.593, 8.628], [4.113, 4.438, 7.806], [5.54, 0.685, 13.132], [6.049, 7.687, 5.819], [3.472, 6.929, 11.165], [2.629, 0.649, 5.437], [8.067, 9.447, 10.059], [7.103, 0.989, 13.445], [6.734, 9.429, 7.819], [9.28, 9.691, 7.634], [1.032, 0.646, 7.506], [7.643, 3.041, 10.671], [1.47, 2.877, 11.62], [1.113, 7.948, 11.256], [10.432, 10.447, 5.336], [4.257, 4.004, 6.249], [7.972, 10.449, 12.58], [7.586, 5.193, 12.353], [1.172, 9.535, 11.189], [10.153, 10.016, 11.36], [0.467, 5.274, 8.647], [4.932, 0.42, 11.653], [8.533, 7.896, 12.171], [10.389, 1.091, 13.963], [6.55, 6.152, 6.132], [5.532, 9.798, 25.852], [7.997, 8.379, 24.509], [2.982, 9.922, 25.965], [1.92, 10.089, 12.541], [9.801, 7.148, 17.087], [0.275, 1.304, 23.918], [3.012, 2.961, 20.404], [0.005, 9.949, 26.008], [9.833, 1.375, 25.655], [4.129, 9.846, 21.863], [0.296, 8.243, 24.03], [9.223, 4.792, 17.533], [9.6, 4.712, 25.522], [4.139, 6.346, 22.254], [8.958, 1.662, 16.411], [9.282, 0.579, 21.251], [6.981, 2.57, 22.27], [0.102, 4.961, 23.724], [3.093, 6.579, 25.893], [8.021, 4.527, 24.338], [8.237, 2.394, 20.749], [0.597, 3.038, 25.802], [8.466, 6.405, 25.983], [6.753, 9.983, 24.282], [1.778, 8.207, 17.458], [3.221, 7.724, 20.554], [5.545, 4.816, 23.875], [2.632, 9.901, 20.502], [5.561, 1.323, 24.046], [5.333, 8.112, 21.763], [4.236, 8.261, 25.403], [1.926, 3.034, 24.276], [5.5, 0.063, 18.742], [2.749, 8.288, 23.989], [1.638, 9.985, 24.359], [1.166, 3.492, 19.424], [4.288, 1.075, 25.656], [0.53, 1.462, 21.836], [5.408, 8.878, 17.44], [9.658, 8.054, 25.56], [0.406, 6.464, 25.864], [5.414, 8.338, 23.792], [2.827, 4.826, 24.048], [4.114, 6.771, 17.664], [5.814, 1.765, 26.664], [6.041, 4.821, 21.824], [0.816, 9.015, 19.738], [8.684, 2.984, 26.364], [6.962, 6.353, 24.465], [9.773, 5.321, 21.732], [8.072, 0.895, 24.934], [1.997, 2.899, 22.217], [4.356, 4.962, 25.557], [10.238, 8.95, 17.874], [5.706, 6.124, 20.212], [4.157, 1.092, 20.091], [6.786, 6.671, 22.474], [3.513, 3.039, 25.726], [1.232, 9.988, 22.174], [7.962, 4.575, 21.028], [3.662, 3.478, 18.437], [5.585, 6.791, 25.84], [2.766, 1.17, 24.134], [1.72, 6.489, 24.295], [5.966, 7.212, 18.616], [9.941, 3.152, 21.592], [6.045, 4.318, 26.344], [1.726, 1.222, 20.266], [5.5, 1.189, 21.804], [6.661, 1.187, 20.076], [9.76, 9.023, 20.977], [6.874, 2.832, 25.424], [10.403, 5.614, 19.766], [8.001, 0.396, 16.355], [9.403, 7.246, 21.766], [1.592, 6.405, 22.067], [3.556, 8.691, 15.562], [3.762, 3.479, 15.602], [4.703, 3.259, 21.434], [6.086, 3.638, 17.05], [1.253, 0.142, 14.184], [0.406, 4.622, 18.367], [9.982, 1.859, 17.628], [9.187, 2.326, 18.841], [7.246, 0.608, 15.031], [2.42, 1.038, 14.981], [0.805, 9.333, 15.165], [0.151, 0.51, 17.822], [6.648, 9.998, 22.284], [8.844, 8.845, 19.258], [5.924, 8.828, 19.883], [3.498, 8.373, 17.195], [1.572, 5.453, 17.552], [7.451, 6.502, 17.585], [2.932, 5.143, 20.386], [4.536, 2.982, 17.004], [4.623, 1.239, 17.127], [0.426, 2.943, 17.131], [2.922, 6.363, 21.279], [7.085, 0.524, 17.534], [8.463, 5.816, 15.336], [8.812, 9.633, 16.395], [3.444, 9.727, 18.533], [8.708, 6.107, 16.744]]}, "structure_after_r2SCAN": {"cell_angstrom": [10.5, 10.5, 32.0], "elements": "Si Si O O Si O Si O Si Si O O O O O O Si O O Si O O Si O O O O O Si O O O O Si O O Si Si O O Si O Si Si O O Si Si O O O O O O Si O O O O O O O Si O O Si O Si Si O O Si O O O O O O Hf O Hf O O O Hf O O O O O O O Hf O O Hf O O O Hf O Hf Hf Hf Hf O Hf O Hf Hf O Hf O O O O O Hf O O Hf Hf O O Hf Hf O O O O O O O O O Hf Hf O O O Hf O Hf Hf O P O O O O O O Tc Tc P O O O O O O O O Tc O O O Tc O O P O O O O P", "tags": "01010000111000011101111001001111111001100001110001010110001110011110111022211112211121111122122211112122122121122121211221212111121112221121111211111111111111111111111111111111", "positions_angstrom": [[4.026, 0.804, 6.306], [8.054, 3.711, 12.084], [7.85, 9.579, 5.46], [7.721, 6.64, 10.125], [6.425, 9.243, 6.217], [7.815, 1.216, 8.673], [9.622, 6.257, 6.135], [5.628, 2.714, 8.953], [4.805, 7.858, 11.02], [2.769, 2.533, 10.742], [1.291, 5.462, 11.809], [0.784, 2.546, 5.615], [5.471, 4.987, 5.666], [0.204, 5.222, 5.434], [9.85, 6.064, 7.753], [5.364, 7.683, 9.495], [6.854, 2.006, 9.73], [1.864, 10.01, 9.798], [6.724, 6.075, 7.727], [6.392, 6.444, 9.236], [10.4, 4.384, 9.882], [3.626, 3.845, 10.393], [0.44, 4.138, 11.41], [9.876, 7.841, 5.788], [8.093, 5.905, 5.625], [4.518, 9.418, 11.354], [2.8, 4.302, 5.554], [1.184, 4.244, 7.627], [7.488, 6.763, 11.746], [6.127, 0.89, 10.646], [1.574, 6.276, 9.313], [2.237, 2.03, 9.313], [7.413, 2.633, 13.124], [4.736, 4.034, 9.233], [5.659, 5.161, 9.872], [3.598, 0.368, 7.839], [8.024, 10.09, 8.583], [1.904, 6.635, 10.874], [5.969, 7.308, 12.013], [4.524, 2.376, 6.15], [1.084, 0.961, 5.918], [5.212, 10.276, 5.833], [9.383, 9.387, 6.029], [8.668, 9.468, 11.574], [9.657, 3.755, 12.282], [3.663, 1.416, 11.464], [1.238, 4.073, 6.015], [2.177, 0.593, 8.628], [4.113, 4.438, 7.806], [5.538, 0.691, 13.132], [6.049, 7.687, 5.819], [3.456, 6.971, 11.153], [2.629, 0.649, 5.437], [8.069, 9.478, 10.068], [7.09, 1.072, 13.41], [6.734, 9.429, 7.819], [9.28, 9.691, 7.634], [1.032, 0.646, 7.506], [7.669, 3.096, 10.612], [1.471, 2.895, 11.611], [1.087, 7.964, 11.25], [10.432, 10.447, 5.336], [4.257, 4.004, 6.249], [7.994, 10.532, 12.58], [7.588, 5.251, 12.327], [1.165, 9.548, 11.187], [10.16, 10.058, 11.37], [0.467, 5.274, 8.647], [4.938, 0.45, 11.646], [8.52, 7.96, 12.174], [10.549, 1.344, 13.821], [6.55, 6.152, 6.132], [5.724, 10.302, 25.708], [8.19, 8.883, 24.365], [3.175, 10.426, 25.821], [1.946, 10.1, 12.529], [10.119, 7.641, 16.99], [0.468, 1.814, 23.768], [3.215, 3.464, 20.256], [0.198, 10.454, 25.864], [10.026, 1.88, 25.511], [4.322, 10.348, 21.735], [0.481, 8.744, 23.878], [9.46, 5.297, 17.21], [9.793, 5.217, 25.378], [4.388, 6.785, 22.064], [9.066, 2.06, 16.208], [9.492, 1.09, 21.098], [7.182, 3.096, 22.087], [0.291, 5.459, 23.559], [3.286, 7.084, 25.748], [8.214, 5.031, 24.194], [8.454, 2.864, 20.57], [0.79, 3.542, 25.657], [8.659, 6.909, 25.839], [6.946, 10.488, 24.138], [2.081, 8.641, 17.347], [3.464, 8.2, 20.41], [5.75, 5.299, 23.733], [2.853, 10.408, 20.344], [5.754, 1.827, 23.902], [5.525, 8.626, 21.66], [4.429, 8.766, 25.259], [2.119, 3.538, 24.132], [5.731, 0.488, 18.648], [2.942, 8.793, 23.845], [1.831, 10.489, 24.214], [1.439, 3.912, 19.051], [4.481, 1.58, 25.512], [0.746, 1.967, 21.695], [5.637, 9.322, 17.298], [9.851, 8.558, 25.416], [0.599, 6.969, 25.72], [5.621, 8.828, 23.66], [3.02, 5.331, 23.904], [4.399, 7.172, 17.463], [6.007, 2.27, 26.52], [6.266, 5.26, 21.691], [1.091, 9.513, 19.58], [8.877, 3.489, 26.22], [7.155, 6.858, 24.321], [9.991, 5.792, 21.562], [8.265, 1.399, 24.79], [2.193, 3.415, 22.061], [4.549, 5.467, 25.413], [10.534, 9.465, 17.734], [5.937, 6.384, 19.961], [4.374, 1.571, 19.945], [6.974, 7.148, 22.299], [3.706, 3.544, 25.582], [1.416, 10.477, 22.008], [8.209, 5.064, 20.893], [4.029, 4.012, 18.335], [5.778, 7.296, 25.695], [2.959, 1.675, 23.99], [1.913, 6.993, 24.15], [6.197, 7.597, 18.503], [10.198, 3.648, 21.32], [6.238, 4.822, 26.199], [1.946, 1.727, 20.129], [5.693, 1.691, 21.668], [6.87, 1.648, 19.951], [10.038, 9.529, 20.835], [7.067, 3.336, 25.28], [10.634, 6.031, 19.542], [8.184, 0.735, 16.257], [9.65, 7.724, 21.532], [1.829, 6.924, 21.93], [3.789, 9.167, 15.426], [4.104, 3.959, 15.498], [4.873, 3.724, 21.324], [6.44, 4.113, 16.937], [1.428, 0.436, 14.097], [0.614, 5.1, 18.116], [10.095, 2.359, 17.409], [9.31, 2.874, 18.611], [7.294, 0.83, 15.006], [2.65, 1.446, 14.63], [1.047, 9.82, 15.315], [0.307, 1.044, 17.671], [6.832, 10.491, 22.14], [9.138, 9.385, 19.106], [6.155, 9.216, 19.762], [3.784, 8.792, 17.057], [1.799, 5.923, 17.314], [7.758, 7.045, 17.483], [3.072, 5.62, 20.237], [4.878, 3.485, 16.906], [4.939, 1.742, 17.046], [0.511, 3.434, 16.852], [3.144, 6.843, 21.129], [7.363, 0.861, 17.499], [8.664, 6.572, 15.148], [9.055, 10.02, 16.243], [3.703, 10.175, 18.407], [8.971, 6.697, 16.571]]}, "run_times": ["melt and quench of 2 cells with the learned potential PET-MAD, 64 runs (176 atoms): 3,109 to 8,227 s each on 4 vCPUs (AMD EPYC, Intel Xeon).", "r²SCAN relaxation, 126 runs (176 atoms): 161 to 2,006 s each on 16 vCPUs (AMD EPYC, Intel Xeon).", "HSE06 single point, 3 runs (176 atoms): 823 to 1,023 s each on 16 vCPUs (AMD EPYC)."]}